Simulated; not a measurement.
{"formula": "K2CuTaS4", "space_group": "Fddd", "property": "electric field gradients and quadrupole couplings", "method": {"name": "r²SCAN+rVV10", "program": "dft", "known_error": "In our tests on 74 crystals, 83 quadrupole couplings of various elements lay typically 10% from the measured ones, and within 25% four times in five, though small ones can be far off."}, "notes": ["The gradients are for atoms at rest. Vzz is the tensor's principal value of largest size. A coupling is the size of eQVzz/h, for the isotope's tabulated quadrupole moment Q (Stone, IAEA, INDC(NDS)-0833, 2021).", "Spin–orbit coupling is left out, which can move the gradients at and beside Ta. In our tests it moved some heavy elements' by next to nothing, and Bi's in Bi₂Se₃ by over half.", "The remaining notes are on the crystal's structure and ground state.", "r²SCAN+rVV10 puts Cu's and Ag's filled d levels too high, so such a compound's gap is typically 0.6 to 1.1 eV too narrow, and can close."], "values": {"sites": {"K": {"Vzz_1e21_V_per_m2": 0.69, "asymmetry": 0.41, "isotope": "39K", "quadrupole_coupling_size_MHz": 1.01, "highest_NQR_line_MHz": 0.517}, "Cu": {"Vzz_1e21_V_per_m2": -1.54, "asymmetry": 0.5, "Vzz_axis": "along a", "isotope": "63Cu", "quadrupole_coupling_size_MHz": 8.17, "highest_NQR_line_MHz": 4.25}, "Ta": {"Vzz_1e21_V_per_m2": -12.0, "asymmetry": 0.73, "isotope": "181Ta", "quadrupole_coupling_size_MHz": 917, "highest_NQR_line_MHz": 186}, "S": {"Vzz_1e21_V_per_m2": 4.65, "asymmetry": 0.13, "isotope": "33S", "quadrupole_coupling_size_MHz": 7.81, "highest_NQR_line_MHz": 3.92}}}, "structure": {"origin_choice": 2, "cell": {"a": 5.527, "b": 12.98, "c": 22.885}, "sites": [["K", "16g", 0.125, 0.125, 0.446], ["Cu", "8a", 0.125, 0.125, 0.125], ["Ta", "8b", 0.125, 0.125, 0.625], ["S", "32h", 0.1176, 0.2734, 0.9313]], "relaxed_in": "r²SCAN+rVV10", "starting_structure": "a calculated one, made by putting other elements into a structure from the Materials Project or the Crystallography Open Database and relaxing it with the learned potential PET-OMat"}, "ground_state": {"method": "r²SCAN+rVV10", "program": "dft", "energy_above_hull_meV_per_atom": 0, "magnetic_order": "none"}, "notes_on_the_results": {"notes": ["By Löwdin's projections, Cu's d orbitals hold 9.73 electrons, and dxy + dx²−y² − (dxz + dyz)/2 − dz² is +0.04, with z along the axis of Vzz. These counts move charge from anions to cations, so they compare only between sites with like neighbours, and to about 0.03 electron. A positive imbalance makes Vzz more positive, but uneven p orbitals, which aren't counted, often outweigh it."]}, "run_times": {"this_property": ["r²SCAN+rVV10 single point with electric field gradients (16 atoms, 160 k-points): 12 s on 16 vCPUs (AMD EPYC).", "r²SCAN+rVV10 single point (16 atoms, 160 k-points): 19 s on 16 vCPUs (Intel Xeon).", "Together these used 8.3 vCPU-minutes."]}}